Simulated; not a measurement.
{"formula": "GeTa2O6", "space_group": "Cc", "property": "point defect", "of": {"defect": "N on O's site", "site": ["O", "4a", 0.4235, 0.4244, 0.0804]}, "method": {"name": "r²SCAN supercell at one k-point, searched from several starting structures in PBEsol, relaxed in VASP, given its energies by single points in our DFT code, corrected for its size, and set against HSE06's band edges", "program": "VASP 6.6.1 for the supercells' structures, with our DFT code for their energies, our DFT code for the band edges and the permittivity, and pydefect 0.10.1 for the correction", "known_error": "Twenty-four acceptors' levels were 0.26 eV from measured ones on average, and mostly too deep, and localised holes were up to 0.8 eV too deep; formation energies were 0.5 eV off for Schottky and Frenkel pairs, nearly all in halides, and a like calculation of neutral oxygen vacancies was 0.8 eV off. All those tests but the oxygen vacancies' had VASP's energies for the supercells, and not our DFT code's. The cells weren't relaxed again in our DFT code, which would usually change the energies only slightly."}, "notes": ["N₂ and O₂ are taken as no richer than at 1000 K and 1 bar, and all else is at 0 K.", "The remaining notes are on the crystal's structure and ground state.", "The gap in r²SCAN is typically 20 to 30% too narrow, by our tests."], "caution": "Some of these results are doubtful; see the notes after them.", "structure": {"cell": {"a": 16.9, "b": 4.856, "c": 5.547, "beta": 90.03}, "sites": [["Ge", "4a", 0, 0.1912, 0], ["Ta", "4a", 0.1637, 0.2474, 0.3718], ["Ta", "4a", 0.3268, 0.2544, 0.0341], ["O", "4a", 0.0618, 0.0775, 0.2991], ["O", "4a", 0.1348, 0.4578, 0.6354], ["O", "4a", 0.2103, 0.0627, 0.0495], ["O", "4a", 0.2738, 0.436, 0.3448], ["O", "4a", 0.3502, 0.044, 0.7607], ["O", "4a", 0.4235, 0.4244, 0.0804]], "relaxed_in": "r²SCAN", "starting_structure": "a guess, made by putting other elements into another crystal's structure, and relaxing or resizing it with learned potentials"}, "values": {"host_band_gap_eV": 3.3, "stable_charges": null, "transition_levels": [{"charges": "+3/+2", "above_valence_band_eV": null, "below_conduction_band_eV": null}, {"charges": "+2/+1", "above_valence_band_eV": null, "below_conduction_band_eV": null}, {"charges": "+1/0", "above_valence_band_eV": null, "below_conduction_band_eV": null}, {"charges": "0/-1", "above_valence_band_eV": null, "below_conduction_band_eV": null}], "formation_energy_with_fermi_level_at_valence_band_top_eV": {"+3": null, "+2": null, "+1": null, "0": 2.3, "-1": 3.48}, "formation_energy_with_fermi_level_in_mid_gap_eV": 1.83, "growth_for_these_energies": {"favours_the_defect": "most", "chemical_potentials_from_elements_at_0_K_eV": {"N": -1.03, "O": -2.73}, "in_equilibrium_with": ["the phases into which the crystal would decompose, in its place", "elemental Ge", "N₂ gas at 1000 K and 1 bar", "solid GeO₂ from the Materials Project"]}, "unpaired_electrons": {"+3": null, "+2": null, "+1": null, "0": 1, "-1": 0}}, "ground_state": {"method": "r²SCAN", "program": "our DFT code", "energy_above_hull_meV_per_atom": 18, "magnetic_order": "none"}, "notes_on_the_results": {"notes": ["Charges from +3 to −1 were calculated, in a supercell of 72 atoms whose images lie 10.4 Å apart. There, at one mean-value k-point, away from Γ, VASP relaxed 19 defect structures with PBEsol, and then, with r²SCAN, the best at each charge that the defect held. A relaxation stops, often at its first step in the second functional, once it is predicted to gain under 4 meV more in the first or 8 meV in the second, and that gain is counted. One that runs out of steps may have up to 50 meV left. The size correction (after Kumagai and Oba) uses a static permittivity of 20 to 45 by axis. Of three sites it is on the one that is lowest at a charge of −1, by 0.17 and 0.35 eV in PBEsol. Its other charges were started only there, and on another site its levels may differ. Of the six sites that O has, only three were calculated.", "Aligned by the mean electrostatic potential, HSE06's valence-band top lies 0.33 eV below r²SCAN's, and its conduction-band bottom 0.34 eV above r²SCAN's, whose gap is 2.63 eV with the supercell's settings. These values leave out spin–orbit coupling, which narrows the ground state's gap by 0.05 eV. Unless it is said below, a deep level stays put while those edges move, so its depth changes by that edge's shift.", "The formation energies and levels are from single points in our DFT code with r²SCAN, at the same k-point, on the structures that VASP relaxed: the perfect cell's and the defect's at charges of +3, +2, +1, 0 and −1, and also as the trapped hole distorts it. The elements' energies are our DFT code's too, as the chemical potentials are. The structures, the spins, the orbitals that decide which states count and the relaxation that follows a capture are VASP's. So are r²SCAN's own gap and band edges above, and the energy by which the perfect crystal traps a carrier, which therefore compares only roughly with the energies here.", "The level (+1/0) isn't settled, since if the localised hole comes out too deep, it comes out too near the valence band. At the level (0/−1) the hole is localised on a single Ge (one with 1 N and 2 O neighbours). Its energy is taken from the orbital that it empties, in the distorted cell with that orbital filled, since r²SCAN would spread it out, and moves with the valence-band top from r²SCAN to HSE06. In our tests holes that spread this far over their neighbours came out 0.2 to 0.3 eV too deep in a cell of the usual size.", "At a charge of −1, it has 1 Ta at 1.87 Å and 2 Ge at 1.90 to 2.03 Å, where O had 1 Ta at 1.85 Å and 1 Ge at 1.88 Å. At a charge of +1, it has 2 Ge at 1.89 to 2.02 Å and 1 Ta at 2.00 Å, where O had 1 Ta at 1.85 Å and 1 Ge at 1.88 Å, and lies 0.5 Å off the site. At a charge of +2, with one unpaired electron and 47% of the atoms' spin on one Ge, it has 2 Ge at 1.90 Å and 1 Ta at 2.07 Å, where O had 1 Ta at 1.85 Å and 1 Ge at 1.88 Å, and lies 0.5 Å off the site. At a charge of +3, it has 2 Ge at 1.87 to 2.05 Å and 1 Ta at 1.97 Å, where O had 1 Ta at 1.85 Å and 1 Ge at 1.88 Å, and lies 0.6 Å off the site. At a charge of 0 the defect has the localised hole. 41% of its orbital is on one Ge, with 12% on one N, 9% on one Ta and 13% in all on two O nearby. The Ge's 2 bonds to O, of 1.94 to 2.00 Å, shorten by between 0.10 and 0.14 Å, and its bond to N, of 2.03 Å, shortens by 0.14 Å. The Ge moves 0.23 Å relative to those neighbours.", "These energies put the crystal 18 meV per atom above its competing phases of other formulas, which is within the functional's error, so it is taken as level with them, which narrows the chemical potentials' range or fixes them.", "The following capture's numbers are only for information, and aren't settled, since the carrier is loosely trapped, and in GaN such a one's emission came out 0.8 eV too low. At a charge of 0 the defect can capture an electron from the conduction-band bottom, which frees 2.12 eV. The atoms then move, by 2.8 amu^½ Å in mass-weighted distance, and give 0.88 eV to phonons, so the emission peaks at 1.23 eV. Of that relaxation, 0.30 eV is the correction for the cell's size, mostly for the ions' polarisation beyond it. The motion and its forces are only those within the cell. By the forces that set off that motion, the phonons' mean energy is 69 meV, and so the Huang–Rhys factor is 13. That makes the band 0.58 eV wide at half its height in the cold, and 0.62 eV at 300 K. The two states' parabolas cross 0.43 eV up, which is the classical barrier to capture without light. Any error in HSE06's gap passes into these energies.", "The spin isn't settled, since with two unpaired electrons the charge of +3 lies only about 0.04 eV higher than with none.", "By this method a hole also traps itself in the perfect crystal, by 0.78 eV, so no more than the rest of its depth binds it to the defect.", "By this method, the last hole at a charge of +3 and +2 is bound hardly more deeply, if at all, than one that traps itself in the perfect crystal, which gains 0.78 eV with its self-interaction avoided. So it may belong or pass to the host, and those charges may not be stable. The charges +2, +1 and 0 came out stable by no more than this method's error, so they may not all be stable. Each charge's spin was chosen at a k-point that splits degenerate levels, and in PBEsol unless another came close there, so a higher one may be the true one. Only the nearest neighbours are listed, so longer bonds may be left out. In such a compound of Ta, HSE06's gap may be too wide as well as too narrow, and the levels' depths err with it. The edges' error also passes into the formation energies of charged states, and of those with a shallow or localised carrier.", "With two or more holes, this defect may have a lower structure than the search found, since the atoms around it can then bond or move in more ways than were tried. So the values that this is likeliest to change aren't given, and the others are for the structures that were found."]}, "run_times": {"this_property": ["Our DFT code, r²SCAN single point (18 atoms, 36 k-points): 17 s on 4 vCPUs (Intel Xeon).", "Our DFT code, HSE06 single point with band energies (18 atoms, 36 k-points, bands at 3 k-points): 93 s on 16 vCPUs (Intel Xeon).", "Our DFT code, r²SCAN single point with band energies (18 atoms, 100 k-points, bands at 4 k-points): 64 s on 4 vCPUs (Intel Xeon).", "Our DFT code, r²SCAN DFPT Γ-point phonons, permittivity and Born charges with their ground state (18 atoms, 72 k-points, further k-points of its own for the field's response): 71 s on 16 vCPUs (AMD EPYC).", "pydefect, finite-size charge corrections, 30 runs: 2 to 3 s each on 4 vCPUs, summing to 74 s.", "Our DFT code, r²SCAN single point, 7 runs (72 atoms, 1 k-point): from 19 s to 48 s (spin-polarised, charged cell) on 4 vCPUs (Intel Xeon), summing to 3.4 min.", "Our DFT code, r²SCAN single point with band energies (18 atoms, 100 k-points, bands at 14 k-points): 44 s on 4 vCPUs (Intel Xeon).", "Its runs, timed or not, include those on the perfect crystal, and any on an element, but not those behind its hull of competing phases."]}}